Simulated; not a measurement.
{"formula": "La2CuScSe5", "space_group": "Cmc2_1", "property": "Bader charges", "method": {"name": "r²SCAN, with Bader's analysis of the density", "program": "our DFT code", "known_error": "In our tests on over 100 crystals, our DFT code's and VASP's mean charges of an element differed by 0.01 e in the median, and by about 0.3 e at most, in perchlorates, where our DFT code's match a calculation with all the electrons."}, "notes": ["Sites are numbered by element in the order of the structure's list, and are given only where an element's atoms differ by 0.05 e or more.", "A Bader charge is not an oxidation state: in a salt it's usually smaller, and in an alloy it also counts how the atoms share the space.", "Our own script averages the atoms' charges, and gives any maximum of the density on a bond between two like atoms of a non-metal or metalloid to those atoms.", "The remaining notes are on the crystal's structure and ground state.", "r²SCAN puts Cu's and Ag's filled d levels too high, so such a compound's gap is typically 0.6 to 1.1 eV too narrow, and can close."], "structure": {"cell": {"a": 4.074, "b": 17.507, "c": 12.113}, "sites": [["La", "4a", 0, 0.1115, 0], ["La", "4a", 0, 0.1253, 0.3783], ["Cu", "4a", 0, 0.4332, 0.238], ["Sc", "4a", 0, 0.1923, 0.6769], ["Se", "4a", 0, 0.0471, 0.6348], ["Se", "4a", 0, 0.2891, 0.0253], ["Se", "4a", 0, 0.3072, 0.3315], ["Se", "4a", 0, 0.3511, 0.6856], ["Se", "4a", 0, 0.499, 0.9101]], "relaxed_in": "r²SCAN", "starting_structure": "a calculated one from the Alexandria database"}, "values": {"mean_charges_e": {"La": 1.84, "Cu": 0.35, "Sc": 1.77, "Se": -1.16}, "charges_of_unlike_sites_e": {"Se1": -0.99, "Se2": -1.24, "Se3": -1.2, "Se4": -1.26, "Se5": -1.1}, "mean_basin_volumes_Å3": {"La": 21.5, "Cu": 14.1, "Sc": 10.9, "Se": 29.6}}, "ground_state": {"method": "r²SCAN", "program": "our DFT code", "energy_above_hull_meV_per_atom": 0, "magnetic_order": "none"}, "run_times": {"this_property": ["Our DFT code, r²SCAN single point with Bader charges (18 atoms, 120 k-points): 87 s on 4 vCPUs (AMD EPYC)."]}}